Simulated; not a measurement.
{"formula": "BaSnO3", "space_group": "Pm-3m", "property": "Seebeck coefficient against doping and temperature", "of": {"carriers": "holes"}, "method": {"name": "Boltzmann equation at a constant relaxation time, on r²SCAN's bands with spin–orbit coupling", "program": "The DFT code and BoltzTraP2 26.3.1", "known_error": "In our only tests with gaps over 1 eV in r²SCAN, on three oxides and TiCoSb, whose gaps reach 2.2 eV, it fell short of all 14 measured coefficients, typically by a third."}, "notes": ["BoltzTraP2 interpolated the bands from 116 k-points that symmetry leaves distinct, and misses further points near the edges by about 1 meV.", "Each mass is that of one parabolic band with as many holes and the same conductivity or Seebeck coefficient.", "While one sign of carrier conducts, the coefficient depends on how the relaxation time changes with energy, and not on its length. The second set of values has scattering in proportion to the density of states, which in doped crystals missed measurements by more, nearly always falling short, and sometimes had the wrong sign.", "Doping only moves the Fermi level in the static crystal's bands, which is crude at 10²¹ per cm³. Phonon drag and polarons are left out, and whether the crystal can be so doped or so heated isn't calculated.", "The remaining notes are on the crystal's structure and ground state.", "The gap of an oxide of Zn, Cd, In or tetravalent Sn in r²SCAN is often half the real one."], "caution": "Some of these results are doubtful; see the notes after them.", "structure": {"cell": {"a": 4.131}, "sites": [["Ba", "1a", 0, 0, 0], ["Sn", "1b", 0.5, 0.5, 0.5], ["O", "3c", 0, 0.5, 0.5]], "relaxed_in": "r²SCAN", "starting_structure": "a calculated one from the Open Quantum Materials Database"}, "values": {"net_doping_per_cm3": [1e+18, 1e+19, 1e+20, 1e+21], "seebeck_coefficient_microvolt_per_K": {"300 K": [734, 536, 339, 152], "600 K": [809, 611, 413, 218], "900 K": [853, 656, 457, 261]}, "seebeck_coefficient_with_scattering_by_density_of_states_microvolt_per_K": {"300 K": [671, 474, 282, 125], "600 K": [772, 573, 376, 187], "900 K": [680, 618, 421, 226]}, "conductivity_over_relaxation_time_1e18_per_ohm_m_s": {"300 K": [0.014, 0.14, 1.4, 14], "600 K": [0.013, 0.13, 1.3, 13], "900 K": [0.012, 0.12, 1.2, 12]}, "undoped_seebeck_coefficient_microvolt_per_K": {"900 K": -685}, "undoped_seebeck_coefficient_with_scattering_by_density_of_states_microvolt_per_K": {"900 K": -810}, "undoped_conductivity_over_relaxation_time_1e18_per_ohm_m_s": {"900 K": 0.0009}, "undoped_carriers_of_each_sign_per_cm3": {"900 K": 6400000000000000.0}, "fermi_level_below_the_valence_band_top_eV": {"300 K": [-0.15, -0.09, -0.03, 0.05], "600 K": [-0.36, -0.24, -0.12, 0.01], "900 K": [-0.59, -0.41, -0.23, -0.04]}, "conductivity_mass_in_electron_masses": {"300 K": [2.0, 2.0, 2.0, 2.0], "600 K": [2.2, 2.2, 2.2, 2.2], "900 K": [2.3, 2.3, 2.4, 2.4]}, "seebeck_mass_in_electron_masses": {"300 K": [6.4, 6.5, 6.5, 6.2], "600 K": [5.8, 5.8, 5.8, 5.6], "900 K": [5.4, 5.4, 5.4, 5.4]}, "highest_power_factor_over_relaxation_time_1e10_W_per_m_K2_s": {"300 K": 32, "600 K": 60, "900 K": 80}, "doping_at_that_power_factor_per_cm3": {"300 K": 9e+20, "600 K": 1e+21, "900 K": 1e+21}, "seebeck_coefficient_at_that_power_factor_microvolt_per_K": {"300 K": 158, "600 K": 218, "900 K": 261}, "gap_of_these_bands_eV": 1.57}, "ground_state": {"method": "r²SCAN", "program": "dft", "energy_above_hull_meV_per_atom": 0, "magnetic_order": "none"}, "notes_on_the_results": {"notes": ["The bands have a gap of 1.57 eV, against a gap of 1.57 eV without spin–orbit coupling.", "Within 0.3 eV of their top, the valence bands have maxima at R (one valley, shared by 2 bands) and at R (one valley, 0.02 eV lower). Valleys with a barrier of under 15 meV between them count as one.", "At 900 K and light doping, the undoped crystal's own electrons and holes shrink the second set's values, which then hang on the gap.", "The undoped values hang on the gap, and the coefficient above all on the assumption that electrons and holes have the same relaxation time. At 900 K they hold only for a perfect crystal, since a real one's defects can outnumber so few carriers. At 900 K the coefficient can be tens of μV/K off, since the sums count no state over 18 kT from the Fermi level. At 300 and 600 K the gap is too wide for the sums to give them.", "The highest power factor is sought among the dopings of 10¹⁷ to 10²¹ per cm³ that give the coefficient the carriers' own sign, and leave the Fermi level within 0.5 eV of the gap. At 600 and 900 K it is still rising at one of those limits.", "The remaining notes are on the crystal's structure and ground state.", "The crystal's relaxation began in space group Imma with 10 atoms in the primitive cell, and ended within 0.03 Å of the higher symmetry of space group Pm-3m."]}, "run_times": {"this_property": ["r²SCAN+SOC single point with band energies, 2 runs (5 atoms, 128 k-points): 9 s (bands at 8 k-points) and 11 s (bands at 35 k-points) on 4 vCPUs (AMD EPYC).", "r²SCAN+SOC single point with band energies (5 atoms, 128 k-points, bands at 113 k-points): 9 s on 16 vCPUs (AMD EPYC).", "BoltzTraP2, band interpolation and Boltzmann transport (5 atoms, 7 bands, 116 irreducible k-points): 7 s on 4 vCPUs (AMD EPYC).", "BoltzTraP2, band interpolation and search for valleys (5 atoms, 7 bands, 116 irreducible k-points): 4 s on 4 vCPUs (AMD EPYC).", "Together these used 4.5 vCPU-minutes."]}}